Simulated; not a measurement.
{"formula": "CsNbB2O6", "space_group": "Pmn2_1", "property": "point defect", "of": {"defect": "O vacancy", "site": ["O", "2a", 0, 0.937, 0.3889]}, "method": {"name": "r²SCAN supercell at one k-point, searched from several starting structures in PBEsol, corrected for its size, and set against HSE06's band edges", "program": "VASP 6.6.1, with our DFT code for the band edges and the permittivity, and pydefect 0.10.1 for the correction", "known_error": "Seven anion vacancies' levels were 0.6 eV from measured ones on average; formation energies were 0.5 eV off for Schottky and Frenkel pairs, nearly all in halides, and a like calculation of neutral oxygen vacancies was 0.8 eV off."}, "notes": ["In such a compound of Nb, HSE06's gap may be too wide as well as too narrow, and the levels' depths err with it. The edges' error also passes into the formation energies of charged states, and of those with a shallow or localised carrier.", "The remaining notes are on the crystal's structure and ground state.", "In a wide-gap oxide of Ti, V, Nb, Ta, Mo or W, the gap in r²SCAN is typically 0 to 15% below the measured edge of absorption, by our tests."], "caution": "Some of these results are doubtful; see the notes after them.", "values": {"host_band_gap_eV": 4.82, "stable_charges": [2, 1, 0], "further_charges_may_be_stable": true, "transition_levels": [{"charges": "+2/+1", "above_valence_band_eV": 3.49, "below_conduction_band_eV": 1.33, "kind": "electron localised at the defect"}, {"charges": "+1/0", "above_valence_band_eV": null, "below_conduction_band_eV": null}], "formation_energy_with_fermi_level_at_valence_band_top_eV": {"+2": -6.31, "+1": -2.82, "0": null}, "formation_energy_with_fermi_level_in_mid_gap_eV": -1.5, "growth_for_these_energies": {"favours_the_defect": "most", "chemical_potentials_from_elements_at_0_K_eV": {"O": -3.9}, "in_equilibrium_with": ["solid NbB from the Materials Project", "solid Cs₂B₄O₇ (structure by analogy)", "solid CsNbO₃ from the Materials Project"]}, "opposite_growth": {"chemical_potentials_from_elements_at_0_K_eV": {"O": -1.1}, "in_equilibrium_with": ["O₂ gas at 1000 K and 1 bar"], "adds_to_formation_energy_eV": 2.8}, "unpaired_electrons": {"+2": 0, "+1": 1}, "capture_of_a_carrier": {"charge_before": 1, "captures": "hole", "zero_phonon_line_eV": 3.49, "relaxation_energy_eV": 0.78, "mean_phonon_energy_meV": 123, "huang_rhys_factor": null, "classical_barrier_to_nonradiative_capture_eV": 2.33, "emission_peak_if_radiative_eV": 2.7, "emission_width_at_300_K_eV": 0.74}}, "structure": {"cell": {"a": 7.579, "b": 3.996, "c": 9.766}, "sites": [["Cs", "2a", 0, 0.0305, 0], ["Nb", "2a", 0, 0.3859, 0.3897], ["B", "4b", 0.1632, 0.5111, 0.678], ["O", "2a", 0, 0.5346, 0.7439], ["O", "2a", 0, 0.937, 0.3889], ["O", "4b", 0.1765, 0.4408, 0.5429], ["O", "4b", 0.191, 0.4346, 0.2551]], "relaxed_in": "r²SCAN", "starting_structure": "a measured one from the Crystallography Open Database"}, "ground_state": {"method": "r²SCAN", "program": "our DFT code", "energy_above_hull_meV_per_atom": 0, "magnetic_order": "none"}, "notes_on_the_results": {"notes": ["Charges from +2 to 0 were calculated, in a supercell of 80 atoms whose images lie 11.0 Å apart. There, at one mean-value k-point, away from Γ, VASP relaxed eight defect structures with PBEsol, and then, with r²SCAN, the best at each charge that the defect held. A relaxation stops, often at its first step in the second functional, once it is predicted to gain under 4 meV more in the first or 8 meV in the second, and that gain is counted. One that runs out of steps may have up to 50 meV left. The size correction (after Kumagai and Oba) uses a static permittivity of 8.4 to 10.6 by axis. Of three sites it is on the one that is lowest at a charge of +2, by 2.36 and 2.74 eV in PBEsol. Its other charges were started only there, and on another site its levels may differ. Of the four sites that O has, only three were calculated.", "Aligned by the mean electrostatic potential, HSE06's valence-band top lies 0.74 eV below r²SCAN's, and its conduction-band bottom 0.27 eV above r²SCAN's, whose gap is 3.81 eV with the supercell's settings. Unless it is said below, a deep level stays put while those edges move, so its depth changes by that edge's shift.", "At the level (+2/+1) the electron is localised on a single Nb (one with 6 O neighbours). Its energy is taken from the orbital that it fills, in the distorted cell with that orbital empty, since r²SCAN would spread it out, and moves with the conduction-band bottom from r²SCAN to HSE06. The level (+1/0) isn't given: a further electron may well be held like the one before it, but this method can't show how deeply. It isn't known whether the defect can turn negative.", "At a charge of +2, its nearest Nb (at first 1.79 Å away) moves about 0.6 Å outwards. At a charge of +1 the defect has the localised electron. 60% of its orbital is on one Nb, with 23% in all on two more Nb nearby. The first Nb's 6 bonds to O, of 1.91 to 2.09 Å, change by between −0.01 and +0.08 Å.", "At a charge of +1 the defect can capture a hole from the valence-band top, which frees 3.49 eV. The atoms then move, by 3.9 amu^½ Å in mass-weighted distance, and give 0.78 eV to phonons, so the emission peaks at 2.70 eV. Of that relaxation, 0.48 eV is the correction for the cell's size, mostly for the ions' polarisation beyond it. The motion and its forces are only those within the cell. By the forces that set off that motion, the phonons' mean energy is 123 meV, and so the Huang–Rhys factor is 6.4. That makes the band 0.73 eV wide at half its height in the cold, and 0.74 eV at 300 K. The two states' parabolas cross 2.3 eV up, which is the classical barrier to capture without light. Any error in HSE06's gap passes into these energies. Stiff modes rule the phonons' mean energy, and far softer ones the atoms' motion, so that Huang–Rhys factor can't be trusted. The hole is taken from its band's edge, though by this method it first traps itself in this crystal, by 0.85 eV, which would lower the zero-phonon line by as much. In our tests in GaN, this method's emission peaks were 0.15 to 0.9 eV too low.", "By this method an electron also traps itself in the perfect crystal, by 0.27 eV, so no more than the rest of its depth binds it to the defect.", "These numbers aren't settled, and are only for information. With the Fermi level at the valence-band top, the formation energy came out at 1.84 eV or less at a charge of 0. A bound isn't a run's energy, but that of the next charge with a weakly bound carrier added.", "O₂ is taken as no richer than at 1000 K and 1 bar, and all else is at 0 K. With the Fermi level less than 3.16 eV above the valence-band top its energy is below zero, so it would form until it had pushed the Fermi level back."]}, "run_times": {"this_property": ["Our DFT code, r²SCAN single point (20 atoms, 36 k-points): 16 s on 4 vCPUs (Intel Xeon).", "Our DFT code, HSE06 single point with band energies (20 atoms, 20 k-points, bands at 4 k-points): 45 s on 16 vCPUs (AMD EPYC).", "Our DFT code, r²SCAN single point with band energies (20 atoms, 72 k-points, bands at 4 k-points): 23 s on 4 vCPUs (AMD EPYC).", "Our DFT code, r²SCAN DFPT Γ-point phonons, permittivity and Born charges with their ground state (20 atoms, 36 k-points, further k-points of its own for the field's response): 57 s on 16 vCPUs (AMD EPYC).", "pydefect, finite-size charge corrections, 13 runs: 2 to 6 s each on 4 vCPUs (AMD EPYC), summing to 37 s.", "Its runs, timed or not, include those on the perfect crystal, and any on an element, but not those behind its hull of competing phases."]}}